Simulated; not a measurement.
{"formula": "Sr3Ti2O7", "space_group": "I4/mmm", "property": "point defect", "of": {"defect": "Ti on Sr's site", "site": ["Sr", "4e", 0, 0, 0.1843]}, "method": {"name": "DD-RSH-CAM supercell at one k-point, with the atoms relaxed from where r²SCAN left them after a search in PBEsol, and corrected for its size, with r²SCAN's changes of energy in a larger supercell of 240 atoms", "program": "Our DFT code for the hybrid's energies, with VASP 6.6.1 for the search and the defect's orbitals, our DFT code for the band gap and the permittivities, and pydefect 0.10.1 for the correction", "known_error": "This sort of defect wasn't checked systematically, but donors' levels deeper than 0.1 eV were 0.4 eV from measured ones on average, and anion vacancies' 0.2 eV; those tests had no larger supercell and no relaxation in the hybrid. Those checks against measurement, and any on this hybrid's levels in the notes, took its energies from VASP, and weren't repeated with our DFT code's, which are used here."}, "notes": ["Where Ti has a partly filled d or f shell, its levels are less sure, since its starting structures and spins come from semilocal functionals, and a hybrid too can misplace such a shell.", "Each charge's spin was chosen at a k-point that splits degenerate levels, and in PBEsol unless another came close there, so a higher one may be the true one. Only the nearest neighbours are listed, so longer bonds may be left out. An element's sites are numbered in the order in which the structure lists them.", "The remaining notes are on the crystal's structure and ground state.", "The gap in r²SCAN is typically 20 to 30% too narrow, by our tests."], "caution": "Some of these results are doubtful; see the notes after them.", "structure": {"cell": {"a": 3.902, "c": 20.343}, "sites": [["Sr", "2a", 0, 0, 0], ["Sr", "4e", 0, 0, 0.1843], ["Ti", "4e", 0, 0, 0.4024], ["O", "2b", 0, 0, 0.5], ["O", "4e", 0, 0, 0.3064], ["O", "8g", 0, 0.5, 0.0961]], "relaxed_in": "r²SCAN", "starting_structure": "a measured one from the Crystallography Open Database"}, "values": {"host_band_gap_eV": 4.67, "stable_charges": [2, 1, 0], "further_charges_may_be_stable": true, "transition_levels": [{"charges": "+2/+1", "above_valence_band_eV": 3.78, "below_conduction_band_eV": 0.89}, {"charges": "+1/0", "above_valence_band_eV": null, "below_conduction_band_eV": null}], "capture_of_a_carrier": {"charge_before": 1, "captures": "hole", "zero_phonon_line_eV": 3.78, "relaxation_energy_eV": 1.68, "mean_phonon_energy_meV": 59, "huang_rhys_factor": 28.3, "classical_barrier_to_nonradiative_capture_eV": 0.66, "emission_peak_if_radiative_eV": 2.1, "emission_width_at_300_K_eV": 0.82}}, "ground_state": {"method": "r²SCAN", "program": "our DFT code", "energy_above_hull_meV_per_atom": 0, "magnetic_order": "none"}, "notes_on_the_results": {"notes": ["Charges from +2 to 0 were calculated, in a supercell of 108 atoms whose images lie 11.7 Å apart. There, at one mean-value k-point, away from Γ, VASP relaxed 30 defect structures with PBEsol, and then, with r²SCAN, the best at each charge that the defect held. A relaxation stops, often at its first step in the second functional, once it is predicted to gain under 4 meV more in the first or 8 meV in the second, and that gain is counted. One that runs out of steps may have up to 50 meV left. The size correction (after Kumagai and Oba) uses a static permittivity of 28 to 183 by axis. Each of two sites of Sr had its own search through the charges. The numbers here are for the site Sr2, on which the defect costs least in PBEsol at a charge of +2.", "VASP then relaxed the perfect cell and four of the defect's structures in DD-RSH-CAM, on the same lattice. The perfect cell's atoms moved by up to 0.04 Å, which gained 0.24 eV, and the defect's structures were given the same moves beforehand. The valence-band top is the perfect cell's highest level, moved by r²SCAN's step from its k-point to the true top. The gap of 4.67 eV is DD-RSH-CAM's by our DFT code on r²SCAN's structure, plus the 0.05 eV by which relaxing widened it at the cell's k-point. DD-RSH-CAM's share of exact exchange falls from 100% at short range to 20% at long range, which is the inverse of the crystal's electronic permittivity, and is half way between at 0.3 Å. Where a band edge is made of d levels whose shell isn't full, DD-RSH-CAM's gap can be far too wide: by 1 to 3 eV in the monoxides from MnO to NiO (Liu et al., 2020, J. Phys.: Condens. Matter 32, 015502). In our tests it is 0.7 eV too wide in TiO₂, whose shell is empty, and in LiCoO₂, whose cobalt has no moment, it is 6.5 eV where HSE06 gives 4.2. Our DFT code then relaxed each of VASP's DD-RSH-CAM supercells further, with its own PAW files, starting from VASP's spins, and sought no other spin. The hybrid's structures, energies and forces, the potentials for its size corrections and the perfect cell's moves, gain and levels are all our DFT code's. VASP's runs give only the shapes and heights of the defect's orbitals, which decide whether a state counts, and the atoms' shares of the spin.", "With r²SCAN, VASP also relaxed the states that are stable or nearly so in a larger supercell, of 240 atoms whose images lie 15.3 Å apart, and corrected them likewise. That changed their energies by 0.00 eV at +2 and −0.01 eV at +1. DD-RSH-CAM wasn't run in that cell, and its energies at those charges are given the same changes.", "As the Fermi level rises through the gap, the defect's charge goes from +2 to +1, then 0. (+2/+1) lies 3.78 eV above the valence-band top and 0.89 eV below the conduction-band bottom. (+1/0) isn't settled: at a charge of 0, a further electron may well be held like the one before it, but this method can't show by how much. It isn't known whether the defect can turn negative.", "Counting from the valence-band top, the study from r²SCAN's energies, in HSE06's gap of 3.4 eV, has (+2/+1) at 3.13 eV; (+1/0) not settled. That puts (+2/+1) 0.31 eV below HSE06's conduction-band bottom. That study's energy at a charge of +1 isn't plain r²SCAN's, whose self-interaction tends to spread a carrier. The trapped electron's energy is taken from its orbital, as calculated in the same structure without that carrier. That study's figures are by VASP.", "At a charge of +2, it has 6 O at 1.75 to 2.31 Å, where Sr had 9 O at 2.54 to 2.76 Å (of which 3 O are now 3.40 to 3.61 Å away), and lies 0.7 Å off the site, and one O atom has moved 1.0 Å towards the defect's site. At a charge of +1, with one unpaired electron and 92% of the atoms' spin on one Ti, it has 6 O at 1.84 to 2.39 Å, where Sr had 9 O at 2.54 to 2.76 Å (of which 3 O are now 3.35 to 3.54 Å away), and lies 0.7 Å off the site, and one O atom has moved 0.8 Å towards the defect's site.", "At a charge of 0 the run of a structure that isn't among the stable ones in r²SCAN didn't finish soundly, and is left out.", "With self-interaction taken out, the study in r²SCAN traps an electron 0.31 eV from the conduction-band bottom, at a charge of +1. Methods can differ by half an eV or more on such a carrier, even on one structure.", "At a charge of +1 the defect can capture a hole from the valence-band top, which frees 3.78 eV. The atoms then move, and give 1.68 eV to phonons, so the emission peaks at 2.10 eV. Of that relaxation, 0.37 eV is the correction for the cell's size, mostly for the ions' polarisation beyond it. The motion and its forces are only those within the cell. By the forces that set off that motion, the phonons' mean energy is 59 meV, and so the Huang–Rhys factor is 28. That makes the band 0.74 eV wide at half its height in the cold, and 0.82 eV at 300 K. The two states' parabolas cross 0.66 eV up, which is the classical barrier to capture without light. Any error in DD-RSH-CAM's gap passes into these energies. Stiff modes rule the phonons' mean energy, so the Huang–Rhys factor is a lower bound. This isn't the light of a transition within Ti's own d or f shells, which wasn't calculated. This hybrid's light wasn't checked against measurement.", "The levels on the other site are only for information, and are from r²SCAN's energies in the first supercell, counted from HSE06's valence-band top. On Sr1 it costs 2.03 eV more in mid-gap, and has (+2/+1) at 2.56 eV; (+1/0) not settled. So a lower state on another site may have been missed."]}, "run_times": {"this_property": ["Our DFT code, r²SCAN DFPT permittivity and Born charges with their ground state (12 atoms, 100 k-points, further k-points of its own for the field's response): 11 s on 16 vCPUs (AMD EPYC).", "Our DFT code, RPA@r²SCAN dielectric matrix at one q-point with its ground state (12 atoms, 9 k-points, 646 empty bands, 150 eV screening cutoff): 6 s on 16 vCPUs (AMD EPYC).", "Our DFT code, DD-RSH-CAM single point (12 atoms, 64 k-points): 10 min on 16 vCPUs (Intel Xeon).", "Our DFT code, DD-RSH-CAM's screened stand-in single point with band energies (12 atoms, 64 k-points, bands at 4 k-points): 22 min on 16 vCPUs (Intel Xeon).", "Our DFT code, r²SCAN single point (12 atoms, 64 k-points): 7 s on 4 vCPUs (AMD EPYC).", "Our DFT code, HSE06 single point with band energies (12 atoms, 64 k-points, bands at 4 k-points): 12 min on 16 vCPUs (AMD EPYC).", "Our DFT code, r²SCAN single point with band energies (12 atoms, 144 k-points, bands at 4 k-points): 9 s on 4 vCPUs (AMD EPYC).", "Our DFT code, r²SCAN DFPT Γ-point phonons, permittivity and Born charges with their ground state (12 atoms, 100 k-points, further k-points of its own for the field's response): 16 s on 16 vCPUs (AMD EPYC).", "pydefect, finite-size charge corrections, 30 runs: 2 to 10 s each on 4 vCPUs, summing to 1.8 min.", "pydefect, finite-size charge corrections, 4 runs: 3 to 5 s each on 16 vCPUs (AMD EPYC), summing to 16 s.", "Our DFT code, DD-RSH-CAM single point of a supercell, 2 runs (108 atoms, 1 k-point): 2.6 to 6.8 min each on 16 vCPUs (Intel Xeon).", "Our DFT code, DD-RSH-CAM further relaxation of a supercell's atoms, 4 runs (108 atoms, 1 k-point): from 14 min (7 steps) to 48 min (spin-polarised, 7 steps) on 16 vCPUs (Intel Xeon), summing to 2.1 h.", "Its runs, timed or not, include those on the perfect crystal, and the semilocal search for the defect's structures."]}}